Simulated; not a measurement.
{"formula": "In3SbS6", "space_group": "P2_1/m", "property": "orbital make-up of the electronic states", "method": {"name": "r²SCAN+rVV10, with Löwdin's projections of the states", "program": "our DFT code", "known_error": "In our tests on 61 crystals, our DFT code and VASP agreed within 0.05 eV on a centre and 1 point on a share nine times in ten, but another choice of orbitals often changes a share by 10 to 60% of itself, and typically moves a centre by 0.1 eV, or by 0.3 for an early metal's d and 0.7 for a metal's p."}, "notes": ["Our DFT code projects the states on free atoms' orbitals, made orthogonal by Löwdin's method, and our own script averages over energy, so counts and shares are approximate.", "A shell's centre is the mean energy of the middle 80% of its filled states, over all its element's atoms, and its marks are the means around their 10% and 90% points. Its count includes its share of the bonds, so a formally empty shell has one too.", "Energies are from the valence-band top, and states are counted down to −17 eV. A shell may have gaps between its marks, so its centre is a mean and needn't be a level. Weight in a distant band can pull a mark far out, and the centre too.", "The shares of the highest filled and the lowest empty state are means over any states that are degenerate with them. Those within 0.3 eV can differ, since a flatter band nearby can outweigh that state.", "The rest of the states lies in shells that aren't named, such as most elements' outer s, or in no orbital, as between the atoms.", "These states are calculated without spin–orbit coupling, which would split In 5p and Sb 5p.", "The remaining notes are on the crystal's structure and ground state.", "The gap in r²SCAN+rVV10 is typically 20 to 30% too narrow, by our tests."], "caution": "The crystal's structure or ground state is in some doubt; see the notes after the results.", "values": {"filled_shells": {"In 5s": {"electrons_per_atom": 0.9, "centre_eV": -5.94, "lower_mark_eV": -12.7, "upper_mark_eV": -3.4}, "In 5p": {"electrons_per_atom": 1.5, "centre_eV": null, "lower_mark_eV": null, "upper_mark_eV": -1.6}, "Sb 5s": {"electrons_per_atom": 1.9, "centre_eV": -7.78, "lower_mark_eV": -12.7, "upper_mark_eV": -0.8}, "Sb 5p": {"electrons_per_atom": 2.3, "centre_eV": null, "lower_mark_eV": null, "upper_mark_eV": -1.6}, "S 3p": {"electrons_per_atom": 4.6, "centre_eV": -2.36, "lower_mark_eV": -5.3, "upper_mark_eV": -0.6}}, "shares_within_0.3_eV_of_the_valence_band_top_percent": {"S 3p": 82, "Sb 5s": 11, "Sb 5p": 3, "In 5p": 1, "the rest": 3}, "shares_within_0.3_eV_of_the_conduction_band_bottom_percent": {"S 3p": 30, "In 5s": 27, "Sb 5p": 23, "In 5p": 8, "Sb 5s": 1, "the rest": 12}, "shares_of_the_highest_filled_state_percent": {"S 3p": 80, "Sb 5s": 11, "Sb 5p": 4, "In 5p": 1, "the rest": 3}, "shares_of_the_lowest_empty_state_percent": {"In 5s": 31, "S 3p": 24, "Sb 5p": 18, "In 5p": 8, "Sb 5s": 2, "the rest": 17}}, "structure": {"cell": {"a": 12.274, "b": 3.861, "c": 10.661, "beta": 114.55}, "sites": [["In", "2e", 0.0306, 0.25, 0.152], ["In", "2e", 0.3671, 0.25, 0.8963], ["In", "2e", 0.788, 0.25, 0.5088], ["Sb", "2e", 0.4086, 0.25, 0.3196], ["S", "2e", 0.0656, 0.25, 0.4003], ["S", "2e", 0.1086, 0.25, 0.9591], ["S", "2e", 0.4107, 0.25, 0.557], ["S", "2e", 0.5815, 0.25, 0.9187], ["S", "2e", 0.7469, 0.25, 0.2608], ["S", "2e", 0.7554, 0.25, 0.7298]], "relaxed_in": "r²SCAN+rVV10", "starting_structure": "a calculated one from the Alexandria database"}, "ground_state": {"method": "r²SCAN+rVV10", "program": "our DFT code", "energy_above_hull_meV_per_atom": 32, "magnetic_order": "none"}, "notes_on_the_results": {"notes": ["Part of In 5p lies far down, among the s bands, which pull its lower mark down to −13.0 eV, and can pull its centre too, which comes out at −5.93 eV, so neither is given as a value.", "Part of Sb 5p lies far down, among the s bands, which pull its lower mark down to −12.0 eV, and can pull its centre too, which comes out at −4.40 eV, so neither is given as a value.", "The remaining notes are on the crystal's structure and ground state.", "The crystal's relaxation moved far from the starting structure.", "The crystal's strongest bonds, judged by their lengths, formed layers before its relaxation, and now form a three-dimensional network."]}, "run_times": {"this_property": ["Our DFT code, r²SCAN+rVV10 single point with density of states (20 atoms, 63 k-points, 420-point k-mesh for the density of states): 52 s on 16 vCPUs (AMD EPYC)."]}}